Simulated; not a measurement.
{"formula": "Ni3Au2Ga2", "space_group": "R-3m", "property": "Mössbauer parameters", "of": {"nucleus": "197Au"}, "method": {"name": "r²SCAN", "program": "dft", "known_error": "Those of linear gold(I) were 11 to 38% too small, and those of square-planar gold(III) up to 1.9 mm/s off, most of all where the measured one is near zero."}, "notes": ["Spin–orbit coupling is left out, which can move the gradients at and beside Au. In our tests it moved some heavy elements' by next to nothing, and Bi's in Bi₂Se₃ by over half."], "structure": {"cell": {"a": 4.081, "c": 20.245}, "sites": [["Ni", "3a", 0, 0, 0], ["Ni", "6c", 0, 0, 0.2665], ["Au", "6c", 0, 0, 0.1294], ["Ga", "6c", 0, 0, 0.3872]], "relaxed_in": "r²SCAN", "starting_structure": "a calculated one from the Alexandria database"}, "values": {"sites": {"Au": {"isomer_shift_mm_per_s": null, "quadrupole_splitting_mm_per_s": -1.02, "Vzz_1e21_V_per_m2": -9.58, "asymmetry": 0, "Vzz_axis": "along c (towards a neighbouring Ni)"}}}, "ground_state": {"method": "r²SCAN", "program": "dft", "energy_above_hull_meV_per_atom": 81, "magnetic_order": "none"}, "notes_on_the_results": {"notes": ["The parameters are for atoms at rest. Velocities are for the γ ray of 77.3 keV. The splitting has the sign of eQVzz, for the ground level's tabulated quadrupole moment Q of +547 mb (Stone, IAEA, INDC(NDS)-0833, 2021).", "At Au the isomer shift comes out as +1.53 mm/s.", "By Löwdin's projections in the DFT code, Au's d orbitals hold 9.66 electrons, and dxy + dx²−y² − (dxz + dyz)/2 − dz² is +0.02, with z along the axis of Vzz. These counts move charge from anions to cations, so they compare only between sites with like neighbours, and to about 0.03 electron. A positive imbalance makes Vzz more positive, but uneven p orbitals, which aren't counted, often outweigh it.", "The isomer shift is against a source in Pt, from the density at the nucleus by a straight line that is fitted to the measured shifts of 12 sites. It misses those by nearly a fifth of their range, so the shift isn't given as a value."]}, "run_times": {"this_property": ["r²SCAN single point with electric field gradients (7 atoms, 4,000 k-points): 1.7 min on 4 vCPUs (Intel Xeon).", "r²SCAN single point with electric field gradients on a coarser k-mesh as a check (7 atoms, 2,048 k-points): 68 s on 4 vCPUs (Intel Xeon).", "r²SCAN single point (7 atoms, 864 k-points): 26 s on 4 vCPUs (AMD EPYC).", "Together these used 13 vCPU-minutes."]}}